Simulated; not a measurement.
{"formula": "La5NiGe2", "space_group": "Pbam", "property": "relaxed structure and formation energy", "method": {"name": "r²SCAN", "program": "dft", "known_error": "On alloys and other crystals with few anions or none in our tests, it missed measured formation enthalpies by 0.05 eV per atom and volumes by 1.5% on average. Its competing phases and elements may have used any of our builds. Put on one zero, their energies agreed within 0.13 meV per atom in nine of ten, but about one magnetic run in fifty ended in another state."}, "notes": ["A learned potential took the relaxation's first steps, and DFT finished it. No distortion of lower symmetry was looked for, except any that an order of spins or orbitals brings, so the crystal may be unstable against one.", "The hull is built from a list of measured and predicted phases of these elements, in the same method. Most of those were relaxed by a learned potential and then loosely by DFT, which in a few left the potential's cell as it was.", "In our tests the cohesive energies of 22 transition metals missed by 0.4 eV per atom on average, and a compound carries its elements' errors in proportion.", "The states at the Fermi level are averaged over about 0.1 eV.", "A label such as La1 counts that element's sites, in the structure's order.", "The formation energy is relative to double hcp La, ferromagnetic fcc Ni and diamond Ge.", "Our list of phases has no other structure of this formula, so none was compared."], "values": {"formation_energy_eV_per_atom": -0.659, "energy_above_hull_meV_per_atom": 0, "cohesive_energy_eV_per_atom": 4.67, "band_gap_eV": 0.0, "states_at_fermi_level_per_eV_per_atom": 0.51, "unenhanced_sommerfeld_coefficient_mJ_per_K2_per_mol_of_atoms": 1.21, "density_g_per_cm3": 6.46, "volume_Å3_per_atom": 28.89, "magnetic_order": "none", "dimensions_of_bonding": 3, "is_polar": false, "nearest_neighbours_Å": {"La–Ni": 2.79, "La–Ge": 3.16}, "neighbours": {"La1": "4 Ge at 3.16 Å and 8 La (4 at 3.56, 2 at 3.84 and 2 at 3.85 Å)", "La2": "1 Ni at 3.02 Å, 4 Ge (2 at 3.23 and 2 at 3.24 Å) and 10 La at 3.82 to 4.20 Å", "La3": "2 Ni at 2.79 Å (108° apart), 7 La at 3.28 to 4.02 Å and 3 Ge (1 at 3.37, 1 at 3.48 and 1 at 3.68 Å)", "Ni": "6 La (4 at 2.79 and 2 at 3.02 Å) [octahedron, angles 72 to 108°]", "Ge": "9 La at 3.16 to 3.68 Å"}, "lowest_mixture_of_other_formulas": [{"formula": "La4Ge3", "space_group": "I-43d", "share_of_atoms": 0.583, "formation_energy_eV_per_atom": -0.974, "structure_is_by_analogy": true}, {"formula": "La7Ni3", "space_group": "P6_3mc", "share_of_atoms": 0.417, "formation_energy_eV_per_atom": -0.2, "structure_is_from": "the Materials Project"}], "energy_above_that_mixture_meV_per_atom": -8}, "structure": {"cell": {"a": 8.076, "b": 12.662, "c": 4.52}, "sites": [["La", "2a", 0, 0, 0], ["La", "4g", 0.1642, 0.2856, 0], ["La", "4h", 0.1752, 0.5652, 0.5], ["Ni", "2c", 0, 0.5, 0], ["Ge", "4h", 0.0587, 0.8296, 0.5]], "relaxed_in": "r²SCAN", "before_relaxation": {"source": "a calculated one from the Alexandria database", "space_group": "Pbam", "cell": {"a": 8.034, "b": 12.568, "c": 4.564}, "sites": [["La", "2a", 0, 0, 0], ["La", "4g", 0.1614, 0.2865, 0], ["La", "4h", 0.179, 0.5666, 0.5], ["Ni", "2c", 0, 0.5, 0], ["Ge", "4h", 0.0618, 0.8297, 0.5]]}}, "notes_on_the_results": {"notes": ["The relaxed crystal is itself among the listed phases, one from Alexandria.", "No lower state came from starting with parallel spins. The first, coarse run had moments, which died in the relaxation."]}, "run_times": {"relaxation_and_ground_state": ["The learned potential PET-OMat, first guess at the structure, which DFT may not use (16 atoms): 10 s on 4 vCPUs (AMD EPYC).", "r²SCAN single point, 2 runs (16 atoms): 35 s (120 k-points, light settings) and 71 s (30 k-points, spin-polarised) on 4 vCPUs (AMD EPYC).", "r²SCAN single point, 3 runs (16 atoms): from 19 s (192 k-points) to 51 s (120 k-points, spin-polarised, light settings) on 16 vCPUs (AMD EPYC), summing to 95 s.", "r²SCAN relaxation, 2 runs (16 atoms, 108 k-points, spin-polarised, 6 steps): 82 to 93 s each on 16 vCPUs (AMD EPYC).", "r²SCAN single point with band energies (16 atoms, 120 k-points, bands at 117 k-points): 38 s on 16 vCPUs (AMD EPYC).", "Together these used 90 vCPU-minutes."]}}